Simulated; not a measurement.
{"formula": "HfRuZn4", "space_group": "F-43m", "property": "elastic stiffness", "method": {"name": "r²SCAN, from the stresses under strains of about 1% with the atoms relaxed, at 0 K", "program": "dft", "known_error": "In our tests of r²SCAN on semiconductors and insulators without moments, the bulk modulus was typically 6% from the measured one (167 crystals), and the shear modulus 4%, mostly too high (57)."}, "notes": ["The constants are the independent ones, in Voigt's notation.", "The first three moduli are a polycrystal's, as Hill's means of Reuss's and Voigt's bounds, and they give the sound speeds and the Debye temperature. The hydrostatic bulk modulus is a single crystal's, in the limit of zero pressure. The minimum conductivity is Cahill's estimate of what vibrations alone would carry in the same solid fully disordered, at high temperature, and isn't the crystal's.", "An elastically stable crystal can still have unstable vibrations.", "The values leave out spin–orbit coupling.", "The remaining notes are on the crystal's structure and ground state.", "In an intermetallic compound, boride, carbide or silicide of a transition metal, the gap in r²SCAN can be too wide as well as too narrow."], "structure": {"cell": {"a": 6.984}, "sites": [["Hf", "4a", 0, 0, 0], ["Ru", "4c", 0.25, 0.25, 0.25], ["Zn", "16e", 0.6244, 0.6244, 0.6244]], "relaxed_in": "r²SCAN", "starting_structure": "a calculated one from the Open Quantum Materials Database"}, "values": {"bulk_modulus_GPa": 161, "shear_modulus_GPa": 97.4, "young_modulus_GPa": 243, "poisson_ratio": 0.25, "elastically_stable": true, "elastic_constants_GPa": {"C11": 306, "C12": 88.5, "C44": 90.4}, "density_g_per_cm3": 10.6, "hydrostatic_bulk_modulus_GPa": 161, "bulk_modulus_bounds_GPa": [161, 161], "shear_modulus_bounds_GPa": [97.0, 97.8], "universal_anisotropy_index": 0.04, "bulk_over_shear_modulus": 1.65, "young_moduli_along_x_y_z_GPa": [267, 267, 267], "linear_compressibilities_along_x_y_z_per_TPa": [2.07, 2.07, 2.07], "longitudinal_sound_speed_km_per_s": 5.25, "transverse_sound_speed_km_per_s": 3.04, "mean_sound_speed_km_per_s": 3.37, "debye_temperature_K": 415, "minimum_lattice_thermal_conductivity_W_per_m_K": 1.1}, "ground_state": {"method": "r²SCAN", "program": "dft", "energy_above_hull_meV_per_atom": 0, "magnetic_order": "none"}, "run_times": {"this_property": ["r²SCAN relaxation in a fixed cell for the elastic constants, 2 runs (6 atoms, 9×9×9 k-mesh, 4 steps): 14 to 17 s each on 16 vCPUs (AMD EPYC)."]}}